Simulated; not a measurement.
{"material": "amorphous Hf₂P₂O₉ on GaSb", "family": "amorphous insulators on silicon, germanium and other cubic channels", "design": {"channel": "GaSb", "host": "Hf", "guest": "P", "share": 0.5, "nitrogen": 0}, "what": "one cell of amorphous Hf₂P₂O₉", "formula": "Hf16O72P16", "method": "Quenched from the melt with the learned potential PET-MAD, which also gave the vibrations, and relaxed with its cell in r²SCAN (our DFT code). The gap with vibrations is from one snapshot, so its difference from the gap at rest is noisy. A gap is at Γ. It passes over one filled level for every 20 anions, and up to as many empty ones that are spread over fewer than ten atoms. The optical permittivity is from r²SCAN in VASP.", "check_against_measurements": {"summary": "This method failed its check, against internal photoemission from one group on 12 channels and photoemission from seven groups on silicon. Between channels, a change in the insulator's conduction edge over the channel's valence edge was 0.68 eV off (root mean square), where 0.5 was allowed and predicting no change gives 0.70. A change of insulator was 0.69 eV off for electrons, against 0.64, and 0.87 for holes, against 0.92. Without silica, both were about twice as far off as predicting no change. Against internal photoemission, the conduction edges of insulators other than silica lay 0.5 eV too low on silicon, on average, and 0.5 eV too high on germanium. Barriers for holes were 0.7 eV too high on average, and Al₂O₃'s and HfO₂'s on silicon 0.9 to 2.3 eV too high. Nine of the alloy channels weren't compared, SiGe among them. The channel's gap, which the barrier for electrons subtracts, is unchecked, as are the density, the permittivity and the bonds.", "properties": {}}, "caveats": ["By our own rule, a cell is partly crystallised if its cations' strongest Bragg peak is over half a perfect crystal's. Glassy ones have 0.15 to 0.4 of it, and some lie between.", "The hybrid's gaps of these glasses can miss those of real films by about 2 eV either way. Silica's is 9.9 eV against a measured 8.9 (Afanas'ev and Stesmans, 2000)."], "quench_ps": 14.1, "partly_crystallised": false, "density_g_cm3": 4.435, "optical_permittivity_zz": 2.61, "gap_ev": {"r2scan": 5.306, "hse06": 6.484, "dielectric_dependent_pbe0": 8.61, "dielectric_dependent_pbe0_with_vibrations": 8.133}, "cations": {"Hf": {"anions_around": 5.875, "median_bond_angstrom": 2.075}, "P": {"anions_around": 4.0, "median_bond_angstrom": 1.533}}, "largest_force_left_ev_angstrom": 0.052, "structure_from_learned_potential": {"lattice_angstrom": [[11.888, 0.0, 0.0], [0.0, 11.888, 0.0], [0.0, 0.0, 11.888]], "sites_fractional": [["Hf", 0.0605, 0.1604, 0.461], ["O", 0.7039, 0.5702, 0.8763], ["O", 0.2432, 0.839, 0.0589], ["Hf", 0.6743, 0.3496, 0.5766], ["O", 0.1106, 0.0026, 0.4507], ["O", 0.1968, 0.5491, 0.3908], ["O", 0.6725, 0.4681, 0.4573], ["O", 0.0133, 0.3205, 0.5156], ["O", 0.7562, 0.6614, 0.4045], ["O", 0.1401, 0.9044, 0.2165], ["O", 0.8574, 0.9378, 0.5348], ["O", 0.5592, 0.2696, 0.4582], ["O", 0.5503, 0.616, 0.7585], ["O", 0.8181, 0.9795, 0.7331], ["P", 0.5999, 0.1495, 0.457], ["Hf", 0.3139, 0.8055, 0.888], ["O", 0.8515, 0.6187, 0.0196], ["O", 0.5167, 0.4077, 0.9015], ["Hf", 0.1625, 0.3025, 0.8117], ["P", 0.2209, 0.251, 0.2351], ["O", 0.4, 0.9614, 0.8226], ["Hf", 0.5107, 0.5663, 0.932], ["P", 0.6567, 0.5933, 0.4261], ["O", 0.2205, 0.1962, 0.5416], ["O", 0.5877, 0.9595, 0.92], ["O", 0.1948, 0.6767, 0.9227], ["O", 0.465, 0.7462, 0.9583], ["P", 0.5226, 0.6214, 0.2056], ["O", 0.1829, 0.697, 0.2051], ["O", 0.1821, 0.5151, 0.0658], ["O", 0.2738, 0.0019, 0.6071], ["O", 0.3062, 0.1572, 0.2219], ["P", 0.0497, 0.84, 0.7824], ["Hf", 0.6893, 0.8772, 0.7812], ["O", 0.7227, 0.8102, 0.929], ["O", 0.3268, 0.9412, 0.3274], ["O", 0.941, 0.5038, 0.5997], ["O", 0.7345, 0.7151, 0.7207], ["P", 0.2195, 0.6176, 0.4987], ["Hf", 0.0429, 0.5585, 0.7243], ["O", 0.0271, 0.3688, 0.72], ["Hf", 0.4517, 0.293, 0.8036], ["P", 0.6814, 0.6012, 0.7453], ["P", 0.5056, 0.0342, 0.8538], ["O", 0.4371, 0.9456, 0.0938], ["O", 0.3494, 0.729, 0.7499], ["Hf", 0.4541, 0.7083, 0.6189], ["O", 0.516, 0.0611, 0.5017], ["O", 0.3066, 0.3506, 0.7517], ["P", 0.9085, 0.9914, 0.6405], ["P", 0.1743, 0.1902, 0.0107], ["Hf", 0.4515, 0.9775, 0.6292], ["P", 0.2631, 0.1306, 0.6408], ["O", 0.8354, 0.3215, 0.6286], ["O", 0.5267, 0.7483, 0.2003], ["O", 0.015, 0.9228, 0.6832], ["O", 0.5657, 0.5705, 0.0945], ["O", 0.1585, 0.5656, 0.5988], ["O", 0.8686, 0.9462, 0.0884], ["O", 0.3868, 0.1492, 0.6771], ["O", 0.3453, 0.6143, 0.5244], ["O", 0.1477, 0.4853, 0.8594], ["O", 0.4777, 0.1477, 0.9017], ["O", 0.1812, 0.74, 0.477], ["O", 0.1832, 0.1473, 0.7403], ["O", 0.0342, 0.7743, 0.0811], ["O", 0.266, 0.2626, 0.9523], ["P", 0.1442, 0.8018, 0.1392], ["O", 0.5755, 0.0439, 0.7427], ["O", 0.8103, 0.9352, 0.2928], ["O", 0.8269, 0.4116, 0.9593], ["O", 0.0737, 0.2086, 0.9333], ["O", 0.9537, 0.1062, 0.6104], ["O", 0.3908, 0.8451, 0.5394], ["O", 0.9204, 0.1461, 0.3715], ["O", 0.1628, 0.8792, 0.8239], ["O", 0.3993, 0.582, 0.2191], ["O", 0.5858, 0.572, 0.3065], ["O", 0.6622, 0.9752, 0.144], ["O", 0.9557, 0.8409, 0.8685], ["O", 0.0548, 0.7258, 0.7244], ["O", 0.3441, 0.5346, 0.9367], ["Hf", 0.2969, 0.9867, 0.1701], ["P", 0.8326, 0.5296, 0.9286], ["O", 0.9101, 0.5639, 0.8297], ["O", 0.7513, 0.7911, 0.1452], ["O", 0.5701, 0.6434, 0.5094], ["O", 0.2096, 0.0713, 0.0362], ["Hf", 0.5673, 0.851, 0.0651], ["O", 0.142, 0.2497, 0.1259], ["Hf", 0.8746, 0.7883, 0.0125], ["Hf", 0.8041, 0.0494, 0.4141], ["P", 0.9496, 0.3749, 0.6101], ["Hf", 0.2381, 0.9006, 0.4556], ["O", 0.27, 0.3691, 0.2384], ["O", 0.1401, 0.2328, 0.3303], ["O", 0.5556, 0.8437, 0.6784], ["O", 0.7106, 0.505, 0.6719], ["Hf", 0.2425, 0.5394, 0.2283], ["O", 0.65, 0.1017, 0.3484], ["O", 0.5644, 0.3169, 0.6897], ["P", 0.7738, 0.9183, 0.1716], ["P", 0.2175, 0.554, 0.9489], ["O", 0.708, 0.154, 0.535]]}, "structure_after_r2scan": {"lattice_angstrom": [[11.851, -0.372, 0.129], [-0.372, 11.852, 0.206], [0.129, 0.206, 12.022]], "sites_fractional": [["Hf", 0.0649, 0.1578, 0.4602], ["O", 0.6983, 0.5816, 0.8755], ["O", 0.2449, 0.833, 0.0594], ["Hf", 0.6766, 0.3795, 0.5881], ["O", 0.1193, 0.0047, 0.4494], ["O", 0.1978, 0.5457, 0.3953], ["O", 0.6529, 0.4866, 0.4618], ["O", 0.0113, 0.318, 0.5136], ["O", 0.7416, 0.6749, 0.3766], ["O", 0.1399, 0.8979, 0.2119], ["O", 0.8819, 0.9217, 0.5432], ["O", 0.6354, 0.2502, 0.4878], ["O", 0.5476, 0.6233, 0.7578], ["O", 0.8343, 0.9783, 0.7362], ["P", 0.6283, 0.1236, 0.4716], ["Hf", 0.3145, 0.8016, 0.89], ["O", 0.847, 0.6177, 0.014], ["O", 0.5063, 0.4144, 0.9034], ["Hf", 0.1585, 0.2988, 0.8046], ["P", 0.2264, 0.2498, 0.2287], ["O", 0.4012, 0.9645, 0.8259], ["Hf", 0.5044, 0.5705, 0.9359], ["P", 0.6408, 0.6097, 0.4192], ["O", 0.2253, 0.2014, 0.5401], ["O", 0.5897, 0.9725, 0.9182], ["O", 0.1877, 0.6698, 0.9259], ["O", 0.4653, 0.7488, 0.958], ["P", 0.5071, 0.6272, 0.2056], ["O", 0.1636, 0.6876, 0.2029], ["O", 0.1697, 0.504, 0.068], ["O", 0.2739, 0.0067, 0.6078], ["O", 0.3088, 0.1577, 0.2204], ["P", 0.0574, 0.8346, 0.7821], ["Hf", 0.6875, 0.8944, 0.7809], ["O", 0.7211, 0.8234, 0.9259], ["O", 0.3275, 0.94, 0.3252], ["O", 0.9448, 0.4991, 0.5992], ["O", 0.7332, 0.7369, 0.7226], ["P", 0.2211, 0.6174, 0.4986], ["Hf", 0.0422, 0.5538, 0.7266], ["O", 0.0236, 0.3606, 0.717], ["Hf", 0.4407, 0.3001, 0.8063], ["P", 0.6792, 0.6194, 0.7475], ["P", 0.5073, 0.0437, 0.8534], ["O", 0.4397, 0.9497, 0.0923], ["O", 0.3482, 0.7274, 0.7539], ["Hf", 0.4521, 0.718, 0.6212], ["O", 0.507, 0.0739, 0.4979], ["O", 0.3025, 0.3584, 0.7439], ["P", 0.9253, 0.9858, 0.6429], ["P", 0.1844, 0.1872, 0.0056], ["Hf", 0.4499, 0.9879, 0.6337], ["P", 0.2632, 0.1343, 0.6393], ["O", 0.8291, 0.3187, 0.6276], ["O", 0.5206, 0.7544, 0.1983], ["O", 0.0313, 0.9233, 0.6869], ["O", 0.5526, 0.5745, 0.0997], ["O", 0.16, 0.5631, 0.602], ["O", 0.8755, 0.9412, 0.0881], ["O", 0.3856, 0.1572, 0.6797], ["O", 0.3469, 0.622, 0.5231], ["O", 0.1411, 0.4775, 0.8613], ["O", 0.4789, 0.1539, 0.9004], ["O", 0.1826, 0.7375, 0.4736], ["O", 0.18, 0.1461, 0.7368], ["O", 0.0293, 0.7747, 0.0761], ["O", 0.2756, 0.262, 0.9376], ["P", 0.1387, 0.7967, 0.1364], ["O", 0.5765, 0.0593, 0.7418], ["O", 0.8112, 0.91, 0.2885], ["O", 0.7957, 0.4118, 0.9611], ["O", 0.0802, 0.1998, 0.9354], ["O", 0.9715, 0.1042, 0.6129], ["O", 0.388, 0.8541, 0.5463], ["O", 0.9228, 0.1258, 0.3819], ["O", 0.1698, 0.8748, 0.8269], ["O", 0.3792, 0.5921, 0.2118], ["O", 0.5543, 0.5786, 0.3142], ["O", 0.6713, 0.9725, 0.1448], ["O", 0.9586, 0.8299, 0.8639], ["O", 0.0614, 0.7223, 0.7243], ["O", 0.3359, 0.5352, 0.9399], ["Hf", 0.2995, 0.9857, 0.1691], ["P", 0.8204, 0.5294, 0.9272], ["O", 0.9046, 0.5561, 0.8282], ["O", 0.7423, 0.7839, 0.136], ["O", 0.5699, 0.6666, 0.5079], ["O", 0.2186, 0.0703, 0.0347], ["Hf", 0.5667, 0.8584, 0.0618], ["O", 0.1562, 0.2488, 0.1166], ["Hf", 0.8716, 0.7888, 0.008], ["Hf", 0.8109, 0.0111, 0.4146], ["P", 0.9499, 0.3694, 0.6075], ["Hf", 0.2413, 0.9029, 0.4587], ["O", 0.276, 0.371, 0.2343], ["O", 0.1381, 0.2288, 0.3198], ["O", 0.5525, 0.8563, 0.6806], ["O", 0.7174, 0.5302, 0.6737], ["Hf", 0.2253, 0.5354, 0.23], ["O", 0.6704, 0.0925, 0.3564], ["O", 0.5559, 0.3384, 0.6915], ["P", 0.7758, 0.9078, 0.1684], ["P", 0.2084, 0.547, 0.9518], ["O", 0.7091, 0.0613, 0.549]]}, "run_times": ["r²SCAN and HSE06 on the channel's crystal in our DFT code (8 atoms): 64 s on 16 vCPUs (AMD EPYC).", "melt, quench and vibrations of the glass with PET-MAD, 6 runs (104 atoms): 1,494 to 1,848 s each on 4 vCPUs (AMD EPYC).", "r²SCAN relaxation of the glass in our DFT code, 6 runs (104 atoms): 165 to 645 s each on 16 vCPUs (AMD EPYC, Intel Xeon).", "levels of the glass in our DFT code, once with HSE06 and twice with dielectric-dependent PBE0, 6 runs (104 atoms): 415 to 674 s each on 16 vCPUs (AMD EPYC, Intel Xeon).", "melt and quench of the insulator on the channel with PET-MAD, 10 runs (256 atoms): 584 to 1,584 s each on 16 vCPUs (AMD EPYC, Intel Xeon).", "r²SCAN relaxation of the stack in our DFT code, 10 runs (256 atoms): 396 to 1,062 s each on 16 vCPUs (AMD EPYC, Intel Xeon)."]}